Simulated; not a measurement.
{"formula": "HgVBr2", "space_group": "P2/c", "property": "refractive index and optical absorption", "method": {"name": "r²SCAN+U+rVV10 by independent particles, moved to HSE06's gap, without excitons, local fields, phonons or spin–orbit coupling", "program": "dft", "known_error": "We have no test on magnets, and in our tests on 54 other crystals with direct gaps over 1.2 eV, it missed the refractive index measured below the gap by 3% on average."}, "notes": ["In a magnet one shift for all transitions is crude, and those within an ion's own shell, which colour many such crystals, are missing. Local fields would lower the index and the absorption most for light polarised perpendicular to its layers. In our tests on four layered semiconductors, that index less the one within the layers was 0.2 to 0.6 too high, so a large birefringence may be half the real one, and a small one many times too small or of the wrong sign. If p, d or f levels of Hg form a band edge, spin–orbit coupling mixes them, which can brighten a weak or forbidden transition, though not one that parity forbids, and can shrink the spread between polarisations.", "Spin–orbit coupling, which is left out, narrows the band gap by an estimated 0.11 eV, and may move the onsets by as much.", "The onsets share the error of HSE06's gap. In our tests on 44 magnetic insulators of 3d metals, HSE06 missed the measured gap, mostly an edge of absorption, by 0.7 eV on average, and was usually too wide.", "The remaining notes are on the crystal's structure and ground state.", "In our tests on five chlorides and bromides, the gap in r²SCAN with a U was up to 1.5 eV too narrow.", "With spin–orbit coupling a gap in r²SCAN+U+rVV10 is usually too narrow, so it needn't be nearer the real one than the gap without.", "r²SCAN+U+rVV10 can choose the wrong magnetic order, or give one to a crystal that really has none."], "values": {"refractive_index_at_long_wavelengths": 2.25, "electronic_permittivity": 5.07, "refractive_index_at_589_nm": 2.42, "refractive_index_at_589_nm_by_polarisation": {"along a": 2.22, "along c": 2.5, "along b": 2.52}, "birefringence_at_long_wavelengths": 0.182, "birefringence_at_589_nm": 0.297, "abbe_number": 8.1, "onset_of_direct_absorption_at_1_per_μm_eV": 3.11, "onset_above_band_gap_eV": 0.48, "onset_of_direct_absorption_at_10_per_μm_eV": 3.17, "direct_absorption_at_589_nm_per_μm": 0, "efficiency_of_an_ideal_solar_cell_0.5_μm_thick_by_direct_absorption_percent": 3.1}, "structure": {"cell": {"a": 9.355, "b": 3.698, "c": 6.467, "beta": 90.13}, "sites": [["Hg", "2e", 0, 0.243, 0.25], ["V", "2f", 0.5, 0.24, 0.25], ["Br", "4g", 0.3366, 0.258, 0.5812]], "relaxed_in": "r²SCAN+U+rVV10 (U = 1 eV on V)", "starting_structure": "a calculated one from the Alexandria database"}, "ground_state": {"method": "r²SCAN+U+rVV10", "program": "dft", "energy_above_hull_meV_per_atom": 68, "magnetic_order": "antiferromagnetic"}, "notes_on_the_results": {"notes": ["Every transition is moved up by 0.28 eV, which makes the least direct gap 2.96 eV, as in HSE06. The band gap in HSE06 is 2.62 eV, and without phonons nothing is absorbed between the two.", "The transition across r²SCAN+U+rVV10's least direct gap is forbidden or nearly so: its Kane energy 2|p|²/m is under 0.01 eV. The first transition at that point whose mean Kane energy is 1 eV or more lies 0.31 eV higher.", "Some polarisation reaches 1 per μm at 3.08 eV, and at 3.27 eV all of them do, a spread of 0.20 eV. The first polarisation lies along c and the last along a, 88° apart.", "Up to 10 eV, the mean ε₂, smoothed by 0.1 eV, has 5 peaks, of which the lowest in energy and the most prominent are 5.5 at 3.3 eV, 6.1 at 6.2 eV, 5.5 at 7.1 eV and 3.9 at 9.5 eV.", "Sunlight (AM1.5G) offers 4.8 mA/cm² above the band gap of 2.62 eV, of which a film 500 nm thick on a mirror, with no reflection at its front, absorbs 1.5 by direct transitions. With only the radiative loss of a perfect absorber with that gap, a film's efficiency would be 3.1%. With so indirect a gap a real film also absorbs with a phonon's help, as silicon does, and could be far more efficient.", "The remaining notes are on the crystal's structure and ground state.", "The crystal's relaxation began in space group R-3m with 4 atoms in the primitive cell, and didn't keep that symmetry."]}, "run_times": {"this_property": ["HSE06 single point with band energies (16 atoms, 24 k-points, bands at 7 k-points, spin-polarised): 2.3 min on 16 vCPUs (Intel Xeon).", "PBEsol+U single point (16 atoms, 9 k-points, spin-polarised): 13 s on 4 vCPUs (Intel Xeon).", "HSE06 single point (16 atoms, 24 k-points, spin-polarised): 65 s on 16 vCPUs (Intel Xeon).", "r²SCAN+U+rVV10 single point with independent-particle optics (16 atoms, 128 k-points, 194 bands, k·p interpolation between the k-points, spin-polarised): 4.2 min on 16 vCPUs (Intel Xeon).", "r²SCAN+U+rVV10 single point with independent-particle optics (16 atoms, 128 k-points, 1 k-point for the optics, 55 empty bands, spin-polarised): 52 s on 16 vCPUs (Intel Xeon).", "Together these used 2.3 vCPU-hours."]}}